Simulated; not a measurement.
{"material": "amorphous Si₅₀La₃₉P₁₁ oxide", "nominal_atomic_percent": {"La": 13.64, "O": 65.03, "P": 3.85, "Si": 17.48}, "how_its_cells_were_made": "The learned potential PET-MAD-S 1.6 cooled 6 melts of about 103 atoms (starting temperature 3700 to 4100 K) at 81 to 91 K/ps, with its pressure corrected to DFT's, to 45% of their starting temperature, and then to 300 K in a few ps. VASP, in r²SCAN+rVV10 without spin, then relaxed each glass's atoms and volume at 0 K. Springs kept the hot anions from pairing. So fast a quench leaves more disorder than a real glass has, and the composition may really crystallise or unmix.", "cell": "Number 3 of 6. One cell's values scatter about the glass's.", "atoms_in_the_cell": {"La": 14, "O": 67, "P": 4, "Si": 18}, "structure": {"method": "A learned potential's quench, last relaxed in r²SCAN+rVV10 by our DFT code.", "cubic_cell_side_angstrom": 11.332, "positions_angstrom": {"La": [[0.71, 6.0, 3.91], [2.8, 0.06, 3.36], [10.28, 3.3, 6.34], [4.84, 4.48, 10.81], [6.32, 1.51, 8.86], [4.94, 4.13, 3.74], [3.41, 10.42, 8.1], [10.89, 2.59, 2.32], [1.91, 1.6, 11.07], [5.92, 7.4, 6.01], [3.01, 8.95, 0.41], [9.82, 3.52, 10.04], [7.66, 9.02, 2.87], [10.03, 7.07, 0.1]], "O": [[0.25, 2.71, 8.45], [1.17, 9.88, 1.42], [2.62, 9.99, 5.8], [1.99, 3.26, 6.6], [6.61, 4.49, 1.85], [6.68, 2.73, 4.46], [1.76, 10.62, 10.2], [4.59, 2.03, 10.76], [5.51, 1.73, 2.01], [0.19, 7.46, 2.14], [3.69, 4.32, 1.54], [6.55, 0.49, 0.3], [10.0, 5.49, 5.11], [6.93, 8.62, 10.31], [7.37, 0.45, 5.31], [5.48, 6.74, 11.2], [9.13, 2.1, 4.62], [6.86, 5.72, 7.87], [0.03, 5.27, 10.42], [7.28, 3.7, 10.92], [7.83, 2.45, 6.72], [2.42, 6.07, 11.27], [8.77, 6.46, 9.61], [1.42, 1.45, 2.11], [9.79, 9.27, 1.81], [3.35, 8.29, 9.45], [7.64, 6.83, 4.53], [1.06, 4.76, 1.94], [5.3, 10.7, 9.52], [5.43, 0.06, 6.81], [7.82, 10.48, 8.8], [0.64, 8.14, 5.96], [5.4, 3.58, 8.52], [5.86, 8.77, 7.88], [8.08, 2.4, 1.61], [5.76, 8.87, 1.17], [9.28, 4.61, 7.88], [2.88, 6.73, 2.23], [4.44, 5.97, 8.48], [9.75, 8.11, 4.66], [0.52, 10.08, 8.09], [5.02, 6.94, 3.81], [0.77, 0.99, 6.6], [8.76, 7.06, 6.91], [5.18, 4.98, 6.08], [3.74, 0.03, 0.92], [10.27, 10.68, 10.08], [2.68, 4.84, 4.54], [10.46, 10.37, 5.86], [2.4, 3.84, 10.13], [3.64, 9.14, 2.79], [2.57, 7.58, 4.53], [8.51, 1.45, 9.73], [0.35, 9.6, 3.75], [7.69, 11.31, 2.66], [5.0, 0.19, 4.33], [3.13, 7.72, 7.0], [7.72, 7.4, 0.97], [9.85, 0.5, 7.8], [0.54, 3.41, 4.47], [11.11, 2.33, 0.11], [3.15, 2.31, 4.35], [9.12, 4.54, 1.08], [1.87, 6.12, 8.72], [2.65, 1.32, 8.46], [0.27, 8.41, 10.31], [6.36, 9.6, 5.13]], "P": [[6.44, 7.85, 0.26], [5.94, 11.06, 5.39], [7.72, 3.88, 1.06], [7.73, 2.0, 5.26]], "Si": [[1.53, 2.11, 7.65], [5.45, 4.91, 7.65], [0.01, 9.09, 2.19], [0.37, 9.89, 9.77], [10.96, 9.08, 5.08], [8.46, 5.98, 8.14], [4.99, 0.98, 0.6], [1.59, 5.23, 10.07], [3.19, 7.03, 8.49], [9.02, 6.76, 5.31], [6.44, 9.6, 9.1], [2.13, 3.38, 4.95], [2.25, 8.45, 5.84], [3.69, 7.65, 3.32], [11.11, 11.14, 7.1], [7.06, 1.1, 1.78], [9.12, 0.07, 9.2], [2.47, 5.35, 1.43]]}}, "density": {"method": "The volume that VASP's r²SCAN+rVV10 gave after the learned potential's quench.", "known_error": "It was 4% from the measured density (root mean square) in 45 oxide glasses and dense films.", "g_per_cm3": 4.16}, "thermal_conductivity": {"method": "Calculated by the harmonic theory of Allen and Feldman, in r²SCAN+rVV10 without spin, by our plane-wave PAW DFT code. That relaxed the cell's atoms again at its volume, to 0.003 eV/Å, and found its force constants by perturbation theory, at 500 eV and Γ. They were interpolated to 4×4×4 wavevectors, with the long-ranged forces of the Born charges. A mode's diffusivity sums its couplings to the others by the heat flux, and we gave that sum's delta function a Gaussian's standard deviation of 1.2 meV, which is four spacings of the lower half of the modes. The modes have Bose–Einstein statistics, and the structure is frozen at every temperature. Anharmonicity, the long free paths of sound waves, any electrons' heat and a film's interfaces are left out.", "known_error": "It usually reads low, and it failed its check on films. For about 55 bulk oxide glasses at room temperature, it gave a median 0.8 of the measured value, and 0.65 to 1.1 for eight in ten. About a quarter of those were measured as diffusivities, which we multiplied by our own heat capacities. For 19 oxide and nitride films the median was 0.8 too, but that range was 0.5 to 1.6, and it predicted the changes between one laboratory's films no better than assuming none. In–Zn and In–Ga–Zn oxides read 0.45 to 0.75, and no oxide of Hf or Zr could be checked. Other temperatures are nearly unchecked, and the cold values can be much lower still, as Si₃N₄'s was at 100 K.", "at_300_k_w_per_m_k": 0.597, "along_x_y_and_z_at_300_k_w_per_m_k": [0.578, 0.555, 0.657], "by_temperature_w_per_m_k": {"100 K": 0.354, "150 K": 0.451, "200 K": 0.516, "250 K": 0.562, "300 K": 0.597, "400 K": 0.644, "500 K": 0.674, "600 K": 0.694}}, "dielectric_response": {"method": "Perturbation theory in r²SCAN+rVV10 by our DFT code, on a shifted 2×2×2 mesh, with the ions' part from the harmonic modes at Γ. One soft mode can dominate that part in a cell.", "known_error": "These weren't themselves checked against measurements. In 356 oxide cells both constants were a median 2% above those of a method in VASP, whose static constant erred by about 25% against measured oxides. That one was 1.6 to 1.8 times too high for five of nine films with much La or Zr, and only 0.4 to 0.6 of the four highest measured constants, those of Nb₂O₅, SrTa₂O₆, LaLuO₃ and a bismuth borate.", "electronic_dielectric_constant": 3.02, "static_dielectric_constant": 13.4, "mean_born_charges_e": {"La": 4.03, "O": -1.92, "P": 3.65, "Si": 3.21}}, "run_times": ["r²SCAN+rVV10 relaxation, perturbation theory with a field and Allen–Feldman sums in our DFT code (103 atoms): 578 s on 16 vCPUs (AMD EPYC)."]}